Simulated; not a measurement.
{"formula": "Pd2In3", "space_group": "P-3m1", "property": "Raman spectrum", "method": {"name": "harmonic modes at Γ, from force constants by perturbation theory in r²SCAN", "program": "The DFT code, with our own scripts for the modes and their symmetries", "known_error": "In our tests on 8 metals, half of 23 measured Raman lines were met within 2.1%, but three were 13 to 15% off."}, "notes": ["The lines' areas aren't calculated.", "The k-points can move a metal's low modes far: in our tests a denser mesh raised one by half in one metal, and made a large imaginary one real in another."], "caution": "Some of these results are doubtful; see the notes after them.", "structure": {"cell": {"a": 4.562, "c": 5.537}, "sites": [["Pd", "2d", "1/3", "2/3", 0.1493], ["In", "1a", 0, 0, 0], ["In", "2d", "1/3", "2/3", 0.6445]], "relaxed_in": "r²SCAN", "starting_structure": "a calculated one from the Materials Project"}, "values": {"lines_allowed_by_symmetry": 4, "strongest_line_cm-1": null, "strongest_line_percent_of_area": null, "strongest_line_efficiency_1e-9_per_cm_per_sr": null, "total_efficiency_1e-9_per_cm_per_sr": null, "lines": [{"frequency_cm-1": 93, "symmetry": "Eg", "kinetic_energy_and_motion": "In 55%, Pd 45%"}, {"frequency_cm-1": 104, "symmetry": "A1g", "kinetic_energy_and_motion": "Pd 60%, In 40%"}, {"frequency_cm-1": 136, "symmetry": "Eg", "kinetic_energy_and_motion": "Pd 55%, In 45%"}, {"frequency_cm-1": 178, "symmetry": "A1g", "kinetic_energy_and_motion": "In 60%, Pd 40%"}], "optical_modes_by_where_symmetry_allows_them": {"Raman": "2A1g + 2Eg", "infrared": "2A2u + 2Eu"}}, "ground_state": {"method": "r²SCAN", "program": "dft", "energy_above_hull_meV_per_atom": 0, "magnetic_order": "none"}, "notes_on_the_results": {"notes": ["In r²SCAN the crystal has no gap, so any laser would be in resonance.", "A separate calculation of its harmonic spectrum, by frozen waves, found no imaginary mode at its own wavevectors."]}, "run_times": {"this_property": ["r²SCAN DFPT Γ-point phonons with their ground state (5 atoms, 972 k-points): 76 s on 16 vCPUs (AMD EPYC)."]}}